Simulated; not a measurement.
{"formula": "KCa2MnCl8", "space_group": "P2/m", "property": "relaxed structure and formation energy", "method": {"name": "r²SCAN+U+rVV10 (U = 1.7 eV on Mn)", "program": "dft", "known_error": "On oxides and halides with a U in our tests, it missed measured formation enthalpies by 0.03 eV per atom and volumes by 2% on average. Its competing phases and elements may have used any of our builds. Put on one zero, their energies agreed within 0.13 meV per atom in nine of ten, but about one magnetic run in fifty ended in another state."}, "notes": ["A learned potential took the relaxation's first steps, and DFT finished it. No distortion of lower symmetry was looked for, except any that an order of spins or orbitals brings, so the crystal may be unstable against one.", "The hull is built from a list of measured and predicted phases of these elements, in the same method. Most of those were relaxed by a learned potential and then loosely by DFT, which in a few left the potential's cell as it was.", "The energies of the metals with a U, and of O₂, F₂ and Cl₂, each have a shift that is fitted to measured formation enthalpies.", "A label such as Cl1 counts that element's sites, in the structure's order.", "The formation energy is relative to bcc K, fcc Ca, Mn's fitted energy and Cl₂'s fitted energy.", "Our list of phases has no other structure of this formula, so none was compared.", "Its gap is called direct or indirect in the zone of the magnetic cell, which is twice as large as the crystal's primitive cell and folds its bands.", "In our tests on five chlorides and bromides, the gap in r²SCAN with a U was up to 1.5 eV too narrow.", "r²SCAN+U+rVV10 can choose the wrong magnetic order, or give one to a crystal that really has none."], "caution": "Some of these results are doubtful; see the notes after them.", "structure": {"cell": {"a": 6.036, "b": 8.256, "c": 6.492, "beta": 92.49}, "sites": [["K", "1a", 0, 0, 0], ["Ca", "2l", 0.5, 0.2597, 0.5], ["Mn", "1b", 0, 0.5, 0], ["Cl", "2m", 0.2784, 0, 0.6412], ["Cl", "2n", 0.2479, 0.5, 0.6641], ["Cl", "4o", 0.2318, 0.3031, 0.1408]], "relaxed_in": "r²SCAN+U+rVV10 (U = 1.7 eV on Mn)", "before_relaxation": {"source": "a calculated one from the Alexandria database", "space_group": "P2/m", "cell": {"a": 6.255, "b": 8.362, "c": 6.619, "beta": 92.7}, "sites": [["K", "1a", 0, 0, 0], ["Ca", "2l", 0.5, 0.2604, 0.5], ["Mn", "1b", 0, 0.5, 0], ["Cl", "2m", 0.2955, 0, 0.652], ["Cl", "2n", 0.2662, 0.5, 0.6712], ["Cl", "4o", 0.2133, 0.307, 0.1505]]}}, "values": {"formation_energy_eV_per_atom": -2.105, "energy_above_hull_meV_per_atom": 80, "band_gap_eV": 1.03, "gap_is_direct": false, "least_direct_gap_eV": 1.07, "density_g_per_cm3": 2.35, "volume_Å3_per_atom": 26.94, "magnetic_order": "antiferromagnetic", "kind_of_order_is_decided_in_this_method": true, "net_moment_μB_per_formula_unit": 0.0, "dimensions_of_bonding": 3, "is_polar": false, "nearest_neighbours_Å": {"Mn–Cl": 2.31, "Ca–Cl": 2.71, "K–Cl": 2.93}, "neighbours": {"K": "6 Cl (2 at 2.93 and 4 at 2.99 Å) [KCl₆ octahedron, angles 66 to 114°]", "Ca": "6 Cl (2 at 2.71, 2 at 2.74 and 2 at 2.80 Å) [CaCl₆ octahedron, angles 75 to 99°]", "Mn": "6 Cl (4 at 2.31 and 2 at 2.70 Å) [MnCl₆ octahedron, uneven bonds]", "Cl1": "2 Ca at 2.71 Å and 1 K at 2.93 Å", "Cl2": "1 Mn at 2.70 Å and 2 Ca at 2.74 Å", "Cl3": "1 Mn at 2.31 Å, 1 Ca at 2.80 Å and 1 K at 2.99 Å"}, "shortest_distances_of_other_pairs_Å": {"Ca–Ca": 3.97}, "lowest_mixture_of_other_formulas": [{"formula": "CaCl2", "space_group": "Pbca", "share_of_atoms": 0.5, "formation_energy_eV_per_atom": -2.734, "structure_is_by_analogy": true}, {"formula": "K2MnCl6", "space_group": "Fm-3m", "share_of_atoms": 0.375, "formation_energy_eV_per_atom": -1.639, "structure_is_from": "the Materials Project"}, {"formula": "MnCl2", "space_group": "R-3m", "share_of_atoms": 0.125, "formation_energy_eV_per_atom": -1.635, "structure_is_from": "the Materials Project"}], "energy_above_that_mixture_meV_per_atom": 80}, "notes_on_the_results": {"notes": ["Through its 6 Cl, Ca shares edges with 2 Ca, and corners with 4 Mn. Through its 6 Cl, Mn shares corners with 8 Ca. That count leaves out K.", "The CaCl₂ in the mixture lies 10 meV per atom below a measured form, which is in space group Pnnm (COD 1011280).", "Occupations of the d shells' natural orbitals, out of 1 for each spin, with U = 1.7 eV on Mn: Mn, majority 1.00 × 3, 0.99, 0.60 and minority 0.24, 0.12, 0.07, 0.05 × 2.", "The electrons with a U may settle in several states, and this is the lowest that a search found in this cell."]}, "run_times": {"relaxation_and_ground_state": ["The learned potential PET-OMat, first guess at the structure, which DFT may not use (12 atoms): 8 s on 4 vCPUs (Intel Xeon).", "r²SCAN+U+rVV10 single point, 5 runs (12 atoms, spin-polarised): from 21 s (36 k-points) to 29 s (40 k-points, light settings) on 4 vCPUs (Intel Xeon), summing to 2.2 min.", "r²SCAN+U+rVV10 single point, 15 runs (spin-polarised): from 8 s (24 atoms, 12 k-points, light settings) to 32 s (24 atoms, 63 k-points) on 16 vCPUs (Intel Xeon), summing to 3.9 min.", "r²SCAN+U+rVV10 search for the lowest filling of the orbitals, 2 runs (spin-polarised, light settings): 32 s (12 atoms, 8 k-points) and 46 s (24 atoms, 5 k-points) on 4 vCPUs (Intel Xeon).", "r²SCAN+U+rVV10 relaxation, 2 runs (12 atoms, spin-polarised): 13 s (60 k-points, 2 steps) and 16 s (36 k-points, 6 steps) on 16 vCPUs (Intel Xeon).", "r²SCAN+U+rVV10 single point with band energies, 2 runs (24 atoms, 63 k-points, spin-polarised): 42 s (bands at 53 k-points) and 43 s (bands at 21 k-points) on 16 vCPUs (Intel Xeon).", "Together these used 1.8 vCPU-hours."]}}